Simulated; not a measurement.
{"formula": "K2(OH)Br", "space_group": "P2_1/m", "property": "point defect", "of": {"defect": "interstitial O"}, "method": {"name": "HSE06 supercell at one k-point, with the atoms held where r²SCAN left them after a search in PBEsol, and corrected for its size", "program": "VASP 6.6.1, with our DFT code for the band gap and the permittivities, and pydefect 0.10.1 for the correction"}, "notes": ["Charges from +2 to −2 were calculated, in a supercell of 50 atoms whose images lie 10.0 Å apart. There, at one mean-value k-point, away from Γ, VASP relaxed 17 defect structures with PBEsol, and then, with r²SCAN, the best at each charge that the defect held. A relaxation stops, often at its first step in the second functional, once it is predicted to gain under 4 meV more in the first or 8 meV in the second, and that gain is counted. One that runs out of steps may have up to 50 meV left. The size correction (after Kumagai and Oba) uses a static permittivity of 5.4 to 6.2 by axis.", "Only its likeliest places were calculated, so a lower one may have been missed.", "The remaining notes are on the crystal's structure and ground state.", "The gap in r²SCAN is typically 20 to 30% too narrow, by our tests."], "caution": "Some of these results are doubtful; see the notes after them.", "values": {"stable_charges": null, "transition_levels": null}, "structure": {"cell": {"a": 6.71, "b": 4.248, "c": 8.47, "beta": 108.15}, "sites": [["K", "2e", 0.205, 0.25, 0.3818], ["K", "2e", 0.2098, 0.25, 0.966], ["O", "2e", 0.8135, 0.25, 0.8281], ["H", "2e", 0.6622, 0.25, 0.7887], ["Br", "2e", 0.6784, 0.25, 0.3]], "relaxed_in": "r²SCAN", "starting_structure": "a calculated one from the Materials Project"}, "ground_state": {"method": "r²SCAN", "program": "our DFT code", "energy_above_hull_meV_per_atom": 3, "magnetic_order": "none"}, "notes_on_the_results": {"notes": ["VASP then ran HSE06 on five of the defect's structures and on the perfect cell, with the atoms held. Those are the states that were stable in r²SCAN or might become so, and the hybrid hasn't tested any other charge. The valence-band top is the perfect cell's highest level, moved by r²SCAN's step from its k-point to the true top, and the gap of 5.2 eV is HSE06's by our DFT code.", "Its levels in HSE06 aren't settled, since not every run finished soundly.", "Counting from the valence-band top, the study from r²SCAN's energies, in the same gap, has (+1/0) at 0.85 eV; (0/−1) at 3.74 eV; (−1/−2) at 4.52 eV.", "These further numbers aren't settled. By HSE06's own states, at +1, 0, −1 and −2, (+1/0) lies 0.81 eV above the valence-band top, (0/−1) lies 1.12 eV below the conduction-band bottom and (−1/−2) lies 0.59 eV below the conduction-band bottom."], "on_the_method": {"known_error": "This sort of defect wasn't checked systematically, but donors' levels deeper than 0.1 eV were 0.3 eV from measured ones on average, and anion vacancies' 0.5 eV."}}, "run_times": {"this_property": ["Our DFT code, r²SCAN single point (10 atoms, 36 k-points): 10 s on 4 vCPUs (Intel Xeon).", "Our DFT code, HSE06 single point with band energies (10 atoms, 30 k-points, bands at 3 k-points): 43 s on 16 vCPUs (Intel Xeon).", "Our DFT code, r²SCAN single point with band energies (10 atoms, 96 k-points, bands at 4 k-points): 13 s on 4 vCPUs (Intel Xeon).", "Our DFT code, r²SCAN DFPT Γ-point phonons, permittivity and Born charges with their ground state (10 atoms, 36 k-points, further k-points of its own for the field's response): 19 s on 16 vCPUs (AMD EPYC).", "pydefect, finite-size charge corrections, 19 runs: 2 to 4 s each on 4 vCPUs, summing to 46 s.", "Its runs, timed or not, include those on the perfect crystal, and the semilocal search for the defect's structures."]}}